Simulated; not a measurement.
{"formula": "EuNpP2", "space_group": "R-3m", "property": "plasma frequency and Fermi velocity", "method": {"name": "r²SCAN", "program": "The DFT code and BoltzTraP2 26.3.1", "known_error": "In our tests on 28 metals, its plasma frequencies missed the measured ones by 13% in the median and were mostly too high, most of all in the magnets Fe and FeSn, at 1.7 and 2.6 times the measured."}, "notes": ["BoltzTraP2 interpolated the bands from 4336 irreducible k-points. The sums over the Fermi surface are at 300 K, without spin–orbit coupling. The plasma frequency is Drude's, unscreened. All electrons are taken to have one mean free path λ, which isn't calculated. Correlations that make electrons heavier are left out.", "In reality an actinide's 5f bands are much changed by spin–orbit coupling and by correlation, which are left out, so these figures are only a rough guide wherever those bands reach the Fermi level.", "These are the figures of the magnetic order that is given, and can change much with that order.", "The remaining notes are on the crystal's structure and ground state.", "r²SCAN puts Eu's filled 4f levels too high, which narrows the gap of a compound of divalent Eu or closes it, and its volume can be 5% too small.", "A partly filled 5f shell has several states in r²SCAN, and a calculation can end in one that is up to 0.1 eV per atom above the lowest, with another gap and another ranking of the magnetic orders. In our tests, r²SCAN's volumes for metals with moments on uranium, plutonium or americium ran from 6% too small to 15% too large.", "The ground state's moments on neptunium are the spins alone, without the orbital moments that spin–orbit coupling brings. The real moments on neptunium, and their order, may be quite different, and in many such metals they vanish.", "DFT can miss strong correlation in the 5f bands of neptunium, so the real states at the Fermi level may be quite different.", "r²SCAN can give a metal moments that are too large, or that the real one lacks, and can choose the wrong order."], "values": {"plasma_frequency_eV": 1.74, "rms_fermi_velocity_1e5_m_per_s": 1.51, "resistivity_times_mean_free_path_1e-16_ohm_m2": 29.2, "lowest_plasma_frequency_eV": 1.2, "highest_plasma_frequency_eV": 1.96, "resistivity_times_mean_free_path_along_best_axis_1e-16_ohm_m2": 24.4, "resistivity_times_mean_free_path_along_worst_axis_1e-16_ohm_m2": 48.7, "spin_polarisation_of_current_percent": 100}, "structure": {"cell": {"a": 4.094, "c": 20.455}, "sites": [["Eu", "3a", 0, 0, 0], ["Np", "3b", 0, 0, 0.5], ["P", "6c", 0, 0, 0.2442]], "relaxed_in": "r²SCAN", "starting_structure": "a guess, made by putting other elements into another crystal's structure, and relaxing or resizing it with learned potentials"}, "ground_state": {"method": "r²SCAN", "program": "dft", "energy_above_hull_meV_per_atom": 0, "magnetic_order": "ferromagnetic"}, "notes_on_the_results": {"notes": ["The plasma frequency is 1.96 eV in the ab plane and 1.20 along c, with a root mean square of 1.74.", "The resistivity times λ is 24.4 × 10⁻¹⁶ Ω m² in the ab plane and 48.7 along c, with a harmonic mean of 29.2.", "The mean plasma frequency is 1.74 eV for the majority spin and 0.00 eV for the minority spin, which add in squares. In these sums the two spins have 1.26 and 0.00 states per eV and atom. With one relaxation time, the current's spin polarisation is 100%, in favour of the majority spin."]}, "run_times": {"this_property": ["r²SCAN single point with band energies, 14 runs (4 atoms, 2,048 k-points, spin-polarised): from 48 s to 95 s (both of those: bands at 320 k-points) on 16 vCPUs (Intel Xeon), summing to 16 min.", "BoltzTraP2, band interpolation and Boltzmann transport, 4 runs (4 atoms, 13 bands): from 6 s (98 irreducible k-points) to 17 s (1,513 irreducible k-points) on 4 vCPUs (Intel Xeon), summing to 38 s.", "BoltzTraP2, band interpolation and Boltzmann transport (4 atoms, 13 bands, 4,336 irreducible k-points): 97 s on 32 vCPUs (AMD EPYC).", "Together these used 5.2 vCPU-hours."]}}